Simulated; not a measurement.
{"formula": "RbCe2Br6", "space_group": "C2/c", "property": "effective masses", "method": {"name": "r²SCAN+U without spin–orbit coupling or phonons, as the bare bands' conductivity masses, averaged over each edge's carriers at 300 K", "program": "The DFT code and BoltzTraP2 26.3.1"}, "notes": ["A carrier's mass is the harmonic mean over directions.", "The distance to the next band is the least at one k-point, among the states within 0.1 eV of the edge.", "A density-of-states mass is that of one band with both spins which would hold as many carriers.", "The moments are held in their order, which a real crystal may have lost at 300 K. Another order, even of nearly the same energy, can halve or double a heavy mass.", "Values are capped at 50 mₑ. A heavier mass is only rough, and the interpolation's noise can make it far too light.", "These masses can depend strongly on the U, and with the same U two codes differed by a quarter in one of our tests. Real carriers in such a crystal may hop as small polarons, which are left out.", "Coordinates of k are in the reciprocal axes of the conventional cell.", "The remaining notes are on the crystal's structure and ground state.", "In our tests on UO₂, CeO₂ and CeF₃, the gap in r²SCAN+U was about 1 to 3 eV too narrow (against the measured gaps in Chen and Kaltsoyannis, J. Phys. Chem. C 126, 11426, 2022; Lukens et al., Chemical Science, 2023; and Itoh et al., Journal of Luminescence, 2009).", "r²SCAN+U can choose the wrong magnetic order, or give one to a crystal that really has none."], "caution": "Some of these results are doubtful; see the notes after them.", "structure": {"cell": {"a": 15.987, "b": 12.779, "c": 7.967, "beta": 115.92}, "sites": [["Rb", "4e", 0, 0.1805, 0.25], ["Ce", "8f", 0.2363, 0.4232, 0.9239], ["Br", "8f", 0.1282, 0.0423, 0.6717], ["Br", "8f", 0.1306, 0.4057, 0.5076], ["Br", "8f", 0.1374, 0.2608, 0.0388]], "relaxed_in": "r²SCAN+U (U = 1 eV on Ce)", "starting_structure": "a calculated one from the Alexandria database"}, "values": {"electron_mass_mₑ": "over 50", "electron_masses_by_direction_mₑ": {"along b": "over 50", "at 7° from c": "over 50", "at 7° from the normal to the bc plane": "over 50"}, "electron_density_of_states_mass_mₑ": 15, "effective_density_of_conduction_states_at_300_K_per_cm3": 1.4e+21, "conduction_bottom_at": "zone-boundary point k = (0, 0, 0.5)", "distance_to_the_next_conduction_band_of_its_spin_eV": 0.0, "distance_to_the_conduction_bottom_of_the_other_spin_eV": 0.71, "hole_mass_mₑ": "over 50", "hole_masses_by_direction_mₑ": {"at 7° from c": "over 50", "along b": "over 50", "at 7° from the normal to the bc plane": "over 50"}, "hole_density_of_states_mass_mₑ": 15, "effective_density_of_valence_states_at_300_K_per_cm3": 1.4e+21, "valence_top_at": "Γ", "distance_to_the_next_valence_band_of_its_spin_eV": 0.0, "distance_to_the_valence_top_of_the_other_spin_eV": "over 3"}, "ground_state": {"method": "r²SCAN+U", "program": "dft", "energy_above_hull_meV_per_atom": 29, "magnetic_order": "ferromagnetic", "kind_of_order_is_decided_in_this_method": false}, "notes_on_the_results": {"notes": ["Electrons, whose edge lies at the zone-boundary point k = (0, 0, 0.5): 110 mₑ along b, 180 at 7° from c and 700 at 7° from the normal to the bc plane, with a harmonic mean of 190. Their density-of-states mass, that of one band with both spins which would hold as many carriers as all their valleys do, is 14.7 mₑ. At the edge's own wavevector, the next band of its spin lies 0.03 eV higher. Among the states within 0.1 eV of the edge, that vertical distance falls to zero. The other spin's edge lies about 0.71 eV higher.", "The valence band comes within 0.02 eV of its top at the zone-boundary point k = (0, 0, 0.5) too.", "Holes, whose edge lies at Γ: 53 mₑ at 7° from c, 230 along b and 430 at 7° from the normal to the bc plane, with a harmonic mean of 120. Their band comes within 0.02 eV of that edge at the zone-boundary point k = (0, 0, 0.5), where the gap counts as direct. Their density-of-states mass, that of one band with both spins which would hold as many carriers as all their valleys do, is 14.6 mₑ. At the edge's own wavevector, the next band of its spin lies 0.02 eV lower. Among the states within 0.1 eV of the edge, that vertical distance falls to zero. The other spin's edge lies about 4.39 eV lower.", "HSE06 puts the conduction bottom at zone-boundary point k = (1, 0, 0), so the electrons' masses may differ from these.", "HSE06 puts the valence top at zone-boundary point k = (1, 0, 0), so the holes' masses may differ from these.", "The gap of these bands, 0.19 eV, is well under HSE06's, 0.95, so their edges may be other states than the real ones, or have other shapes.", "The conduction band may be cerium's 4f, which r²SCAN misplaces.", "A check of the slopes at some points suggests that the interpolation makes the holes about 11% too heavy.", "The remaining notes are on the crystal's structure and ground state.", "The magnetic order is undecided, since the lowest states are too close to rank with confidence.", "An order of the f orbitals shifts atoms by up to 0.06 Å, which is averaged out in the structure that is given."], "on_the_method": {"known_error": "We have no test on magnets or on bands as narrow as its electrons' and holes', whose masses depend strongly on the functional and the U, and whose real carriers often hop as small polarons."}}, "run_times": {"this_property": ["r²SCAN+U single point with band energies, 5 runs (18 atoms, 80 k-points, spin-polarised): from 3.8 min (bands at 36 k-points) to 10 min (bands at 30 k-points) on 16 vCPUs, summing to 36 min.", "BoltzTraP2, band interpolation and Boltzmann transport (18 atoms, 6 bands, 30 irreducible k-points): 4 s on 4 vCPUs (AMD EPYC).", "Together these used 9.5 vCPU-hours."]}}